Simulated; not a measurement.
{"formula": "C11H10Cl2CuIN2S2", "space_group": "P-1", "property": "surface energy and band edges", "of": {"face": "(0 1 0)", "termination": "HCl, with H at 0.31 Å beneath it as cut"}, "method": {"name": "r²SCAN+rVV10 on a slab, with HSE06 for the band edges that are marked so", "program": "dft", "known_error": "In our tests on ten faces, ionisation energies were on average 0.4 eV off in HSE06 and 0.8 in r²SCAN, and up to 1.1 and 1.7 too low (MgO), and seven faces' affinities 0.3 and 0.4 eV off on average, and up to 0.9 and 1.2; the surface energy is untested."}, "notes": ["Layers, chains or molecules can stay where the learned potential left them, with forces under the limit, so the outer atoms' moves are unsure.", "The cut breaks 2.4 Cu–I (2.61 Å) bonds per nm², besides 1.2 Cu–Cu (2.58 Å) contacts, for the two new faces together.", "The slab is bare and stoichiometric. A learned potential (PET-OMat) chose its cut and starting positions, from which r²SCAN+rVV10 relaxed it, with its middle held. A reconstruction may have been missed.", "The values leave out spin–orbit coupling.", "The remaining notes are on the crystal's structure and ground state.", "r²SCAN binds monovalent Cu in halides too weakly against divalent Cu and the metal, by 0.3 to 0.5 eV for each Cu atom in our tests against measurement. So it makes the real CuCl, CuBr and CuI unstable, and halides with less Cu too stable.", "r²SCAN+rVV10 puts Cu's and Ag's filled d levels too high, so such a compound's gap is typically 0.6 to 1.1 eV too narrow, and can close."], "caution": "The crystal's structure or ground state is in some doubt; see the notes after the results.", "values": {"surface_energy_J_per_m2": 0.2, "ionisation_energy_eV": 4.78, "electron_affinity_eV": 3.11, "ionisation_energy_hse06_eV": 5.63, "electron_affinity_hse06_eV": 2.78, "gap_at_face_eV": 1.67, "tensile_surface_stress_averaged_over_directions_N_per_m": -0.1, "outer_atoms_move_out_from_slab_middle_A": {"Cl": 0.06, "H": -0.22}}, "structure": {"cell": {"a": 8.244, "b": 10.109, "c": 10.441, "alpha": 112.62, "beta": 99.93, "gamma": 89.93}, "sites": [["N", "2i", 0.1934, 0.2211, 0.4446], ["N", "2i", 0.2495, 0.1976, 0.7404], ["H", "2i", 0.0419, 0.9686, 0.8096], ["H", "2i", 0.0539, 0.2823, 0.8367], ["H", "2i", 0.0705, 0.3953, 0.5522], ["H", "2i", 0.1423, 0.8089, 0.7236], ["H", "2i", 0.2033, 0.5656, 0.475], ["H", "2i", 0.2242, 0.4072, 0.075], ["H", "2i", 0.331, 0.0627, 0.3316], ["H", "2i", 0.3488, 0.7564, 0.1067], ["H", "2i", 0.4747, 0.2163, 0.2447], ["H", "2i", 0.4623, 0.126, 0.6642], ["Cu", "2i", 0.1101, 0.1064, 0.5448], ["C", "2i", 0.1202, 0.8868, 0.8238], ["C", "2i", 0.1598, 0.3599, 0.4827], ["C", "2i", 0.1869, 0.2761, 0.8543], ["C", "2i", 0.2336, 0.4543, 0.4399], ["C", "2i", 0.2822, 0.3453, 0.9871], ["C", "2i", 0.3056, 0.1749, 0.3609], ["C", "2i", 0.3498, 0.4044, 0.3524], ["C", "2i", 0.386, 0.2614, 0.3125], ["C", "2i", 0.4139, 0.1889, 0.758], ["C", "2i", 0.4521, 0.3345, 0.0048], ["C", "2i", 0.4805, 0.745, 0.1134], ["S", "2i", 0.4112, 0.5848, 0.8312], ["S", "2i", 0.4403, 0.5308, 0.3016], ["I", "2i", 0.1986, 0.8442, 0.4374], ["Cl", "2i", 0.0189, 0.7961, 0.9073], ["Cl", "2i", 0.3124, 0.9722, 0.9286]], "relaxed_in": "r²SCAN+rVV10", "starting_structure": "a measured one from the Crystallography Open Database", "slab": {"atoms": 174, "thickness_A": 27.9, "surface_cell": {"a": 8.24, "b": 10.44, "gamma": 80.1}}}, "ground_state": {"method": "r²SCAN+rVV10", "program": "dft", "energy_above_hull_meV_per_atom": 289, "magnetic_order": "none"}, "notes_on_the_results": {"notes": ["Another cut of this face gives 0.1 J/m².", "The remaining notes are on the crystal's structure and ground state.", "The crystal's relaxation moved far from the starting structure.", "Its volume ends 6% smaller than in the measured structure from which it began. The calculation leaves out thermal and zero-point expansion."]}, "run_times": {"this_property": ["The learned potential PET-OMat, first guess at the structure, which DFT may not use (58 atoms): 30 s on 4 vCPUs (AMD EPYC).", "The learned potential PET-OMat, screening and relaxations of candidate slabs, 4 runs: from 6.5 min (at most 128 atoms, 1 face) to 14 min (at most 128 atoms, 11 faces) on 16 vCPUs, summing to 43 min.", "r²SCAN+rVV10 relaxation in a fixed cell, 10 runs (4 k-points, cell with vacuum): from 65 s (116 atoms, 10 steps) to 4.2 min (174 atoms, 16 steps) on 16 vCPUs (AMD EPYC), summing to 22 min.", "r²SCAN+rVV10 single point, 18 runs: from 13 s (58 atoms, 12 k-points) to 49 s (174 atoms, 6 k-points, cell with vacuum) on 16 vCPUs (AMD EPYC), summing to 9.4 min.", "r²SCAN+rVV10 single point with band energies, 7 runs: from 12 s (58 atoms, 12 k-points, bands at 1 k-point) to 2.2 min (174 atoms, 6 k-points, bands at 17 k-points, cell with vacuum) on 16 vCPUs (AMD EPYC), summing to 10 min.", "HSE06 single point with band energies (58 atoms, 12 k-points, bands at 4 k-points): 38 s on 32 vCPUs (AMD EPYC).", "HSE06 single point, 5 runs (116 atoms, cell with vacuum): from 90 s (2 k-points) to 3.0 min (4 k-points) on 16 vCPUs (AMD EPYC), summing to 11 min.", "Together these used 26 vCPU-hours.", "These runs were for 5 cuts of its faces together."]}}